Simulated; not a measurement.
{"formula": "SrIn2As2", "space_group": "P6_3/mmc", "property": "spin–orbit splittings at the band edges", "method": {"name": "r²SCAN with spin–orbit coupling", "program": "dft", "known_error": "In our tests on 11 semiconductors with no atom heavier than tellurium, r²SCAN's split-off energies were typically 5% under the measured ones (in Carrier and Wei, arXiv:cond-mat/0403409), while its gaps are usually too narrow, and its spin splittings have had only one test against measurement (Sakano et al., arXiv:1205.3005)."}, "notes": ["The bands, and so the gap, were made self-consistent with spin–orbit coupling, with no atom moved.", "The crystal has an inversion, which with time reversal keeps every level twofold, so no band's spins are split."], "caution": "The crystal's structure or ground state is in some doubt; see the notes after the results.", "values": {"r²SCAN_gap_without_the_coupling_eV": 0.12, "r²SCAN_gap_with_the_coupling_eV": 0.1, "valence_top_at": "Γ", "conduction_bottom_at": "Γ", "valence_spin_splitting_meV": 0, "valence_spin_splitting_coefficient_α_eV_Å": 0, "conduction_spin_splitting_meV": 0, "conduction_spin_splitting_coefficient_α_eV_Å": 0}, "structure": {"cell": {"a": 4.229, "c": 18.13}, "sites": [["Sr", "2a", 0, 0, 0], ["In", "4f", "1/3", "2/3", 0.1733], ["As", "4f", "1/3", "2/3", 0.6087]], "relaxed_in": "r²SCAN+rVV10", "starting_structure": "a calculated one from the Materials Project"}, "ground_state": {"method": "r²SCAN+rVV10", "program": "dft", "energy_above_hull_meV_per_atom": 0, "magnetic_order": "none"}, "notes_on_the_results": {"notes": ["Without the coupling, neither edge is a threefold level that lies clear of the other bands, so no split-off energy is given.", "The remaining notes are on the crystal's structure and ground state.", "Learned potentials relaxed some other structures of this formula and put them higher, and DFT didn't calculate them, so one may still be lower.", "In r²SCAN+rVV10, a gap as narrow as this crystal's is often half the real one, or less."]}, "run_times": {"this_property": ["r²SCAN single point, 2 runs (10 atoms): 4 s (72 k-points) and 11 s (162 k-points) on 4 vCPUs.", "r²SCAN single point with band energies, 3 runs (10 atoms, 128 k-points): from 10 s (bands at 3 k-points) to 20 s (bands at 66 k-points) on 4 vCPUs (AMD EPYC), summing to 40 s.", "r²SCAN+SOC single point with band energies (10 atoms, 98 k-points, with a search for the band edges over many further k-points): 12 s on 16 vCPUs (AMD EPYC).", "Together these used 6.9 vCPU-minutes."]}}